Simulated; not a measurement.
{"material": "amorphous SiO₂/largely crystalline HfO₂ with an oxide layer of 75% Pm and 25% Sn", "family": "dipole layers between amorphous silica and largely crystalline hafnia", "design": {"dopant": "Sn", "codopant": "Pm", "share": 75}, "added_cations_1e14_per_cm2": {"Pm": 5.44, "Sn": 1.81}, "method": "Learned potentials made this structure. NEP89 quenched the two films, and PET-MAD relaxed them, and then, with every mass set to 25 u, melted the middle of the stack at 5000 K, held it at 3200 K for 4.5 ps, cooled it to 1400 K in 9 ps and then to 100 K, and relaxed it. r²SCAN in our DFT code at 500 eV (PAW, Γ point, dipole correction) then relaxed it for up to 12 steps, towards 0.12 eV/Å. Atoms tagged 0 stayed where the potentials put them, and those tagged 2 moved as one body. The undoped stacks' and crystalline oxides' values were calculated beforehand in our DFT code, with the same PAW files. A threshold shift is the vacuum step of a blank, which is the same stack with a layer of HfO₂, less this stack's. The learned potential is poor for open 4f shells, so it melted La in place of Pm, and only the DFT relaxation tells the two apart. There Pm is trivalent, with its 4f electrons held in the core, so their levels are left out of the gap.", "check_against_measurements": "This method missed its check: for six elements, differences between mean shifts were 0.32 V off, where 0.25 was allowed and predicting no change gives 0.44. That supports a large change's direction, and not its size. The other quantities are unchecked. No measured shift was compared for Pm. No measured shift was compared for Sn.", "limits": "There is no silicon channel, gate metal or fixed charge, and the layer was put at the interface by hand. The potentials have no explicit long-range electrostatics. PET-MAD's energies favour large dipoles more than r²SCAN's do, so it probably exaggerates differences between layers. The slab's free faces can set its gap. The melt's height is fixed by an assumed volume for each oxide, which the added thickness mostly repeats.", "note": "This is one small glass. Its step scatters from glass to glass by 0.6 to 1.2 V, depending on the layer, so only the mean of many is a prediction. A state's shares are as our DFT code divides it among the atoms, and another division would give other shares.", "caution": "Some of these results are doubtful; see the notes after them.", "zero_of_the_shifts": "The blank only adds HfO₂ to HfO₂, which should shift nothing, yet its vacuum step lies 0.26 ± 0.05 V from that of the stack with no layer, for an unknown cause. So the zero of these shifts is unsure by about that much, and those from the blank were mostly more negative than the measured ones.", "threshold_shift_of_all_cells_V": {"mean": -0.425, "standard_error": 0.08, "cells": 123, "mean_from_the_stack_with_no_layer": -0.168}, "r2SCAN": {"vacuum_step_hafnia_less_silica_eV": 0.26, "slab_gap_eV": 3.06, "highest_filled_state_shares": {"O": 0.96, "Si": 0.0, "Hf": 0.04, "Pm": 0.0, "Sn": 0.0}, "lowest_empty_state_shares": {"O": 0.6, "Si": 0.02, "Hf": 0.02, "Pm": 0.06, "Sn": 0.29}, "threshold_shift_V": -1.883, "largest_force_left_eV_per_angstrom": 0.083, "dopants": {"Pm": {"effective_coordination_number": 4.96, "oxygen_bond_angstrom": 2.347, "share_of_its_oxygens_on_Si": 0.32, "share_of_its_oxygens_on_Hf": 0.55}, "Sn": {"effective_coordination_number": 4.47, "oxygen_bond_angstrom": 2.011, "share_of_its_oxygens_on_Si": 0.25, "share_of_its_oxygens_on_Hf": 0.5}}, "Si_O_Si_bridges": 44, "oxygens_on_one_Si": 8, "O_O_bonds": 0}, "structure_from_the_learned_potentials": {"cell_angstrom": [10.5, 10.5, 29.0], "elements": "O Si O Si O O O Si Si Si Si O O O O O O O Si O O O O O O O O Si Si O O O Si Si Si Si O O O O O Si O Si Si O O Si O O O Si Si Si O O Si O O O O O O O O O O Si Si O O Si O O O O Hf O Hf O Hf O O O O O O O Hf O O O O Hf O Hf Hf Hf Hf Hf O O O O O O O O Hf Hf O O O O O O O O Hf Hf O O Hf O Hf O O Hf O Hf O Hf O O Hf O Hf O Hf Hf O Hf O O Pm O Pm O O Pm O Pm Sn O O O O O Pm O Pm O Sn O O", "tags": "111000110111011110001100110111010010110011110001111000000001000001000001122112111111121221121221221122221211112111222112122222222112112122121122111111111111111111111", "positions_angstrom": [[8.325, 5.572, 12.047], [5.358, 0.222, 12.827], [6.684, 3.638, 11.969], [8.991, 2.382, 6.234], [5.299, 9.043, 7.133], [9.316, 6.219, 5.148], [4.381, 0.967, 13.884], [9.492, 1.449, 11.034], [4.609, 7.704, 7.716], [1.718, 2.286, 9.584], [7.512, 2.524, 12.88], [3.072, 1.907, 10.416], [9.418, 9.768, 7.495], [0.239, 8.183, 14.264], [7.219, 5.128, 9.653], [3.338, 6.696, 11.645], [4.107, 5.162, 9.65], [3.86, 3.095, 8.021], [1.38, 1.75, 6.593], [6.755, 5.609, 5.14], [0.445, 5.687, 12.195], [4.656, 7.643, 9.353], [10.026, 8.776, 5.147], [5.055, 3.831, 5.881], [7.717, 2.928, 14.423], [8.313, 1.609, 9.965], [8.08, 2.36, 7.588], [4.436, 6.523, 10.519], [9.685, 6.195, 11.366], [9.456, 7.78, 11.616], [10.437, 7.407, 7.346], [5.722, 2.149, 9.541], [5.292, 5.45, 5.814], [2.692, 6.386, 6.165], [4.433, 1.108, 9.954], [8.342, 5.941, 8.774], [5.768, 6.147, 11.466], [9.663, 5.802, 9.764], [0.071, 2.704, 6.506], [8.96, 0.892, 5.529], [1.864, 3.92, 9.465], [1.458, 9.093, 13.668], [0.42, 2.001, 10.483], [10.399, 9.019, 11.198], [9.948, 10.167, 5.997], [8.339, 5.241, 7.333], [8.464, 3.611, 5.315], [7.194, 1.717, 8.837], [9.63, 10.414, 11.469], [1.285, 9.045, 12.018], [6.775, 1.093, 12.798], [4.161, 2.634, 6.499], [5.199, 0.071, 7.648], [8.218, 5.172, 5.714], [0.951, 0.298, 5.995], [2.693, 2.35, 5.827], [10.4, 7.28, 5.715], [2.547, 5.174, 7.258], [3.906, 0.121, 8.626], [0.041, 8.807, 9.59], [8.208, 7.57, 8.614], [5.4, 6.366, 7.181], [3.919, 6.022, 5.131], [6.625, 0.3, 8.356], [1.715, 1.569, 8.156], [4.858, 0.269, 11.24], [4.995, 1.237, 6.522], [9.597, 8.398, 8.345], [3.162, 4.442, 8.586], [3.12, 7.67, 7.059], [1.366, 6.71, 5.313], [6.989, 5.071, 11.275], [5.327, 2.726, 20.19], [1.78, 9.724, 23.865], [1.782, 6.226, 23.869], [0.254, 7.997, 18.289], [3.92, 4.568, 19.722], [1.779, 2.724, 23.866], [6.676, 9.814, 18.314], [2.914, 6.501, 19.286], [4.021, 0.946, 19.755], [5.253, 6.161, 20.299], [2.834, 2.747, 19.944], [8.078, 6.375, 19.5], [0.012, 4.354, 18.179], [4.186, 4.477, 21.856], [8.136, 8.321, 17.872], [9.435, 4.482, 21.855], [2.931, 7.975, 23.441], [5.429, 9.73, 20.202], [5.673, 6.149, 15.962], [9.439, 7.974, 21.856], [1.247, 6.164, 16.277], [2.928, 0.975, 23.438], [6.706, 0.977, 22.052], [1.216, 6.029, 18.226], [0.345, 9.724, 22.336], [5.596, 6.226, 22.34], [4.367, 7.9, 19.739], [9.238, 8.024, 19.701], [9.432, 0.981, 21.853], [1.46, 4.477, 22.051], [9.472, 9.728, 23.804], [9.47, 2.729, 23.806], [5.18, 4.441, 18.229], [9.473, 6.226, 23.811], [7.893, 1.287, 17.935], [2.656, 0.966, 18.227], [1.345, 9.85, 18.573], [9.104, 4.588, 19.643], [6.71, 4.478, 22.05], [9.37, 0.881, 15.404], [0.07, 6.179, 20.138], [7.756, 4.477, 17.94], [4.182, 0.976, 21.856], [7.033, 6.226, 23.869], [4.223, 9.727, 23.813], [5.943, 2.654, 16.434], [6.519, 2.876, 18.492], [8.177, 0.977, 23.437], [2.982, 9.454, 19.646], [4.223, 6.224, 23.809], [8.182, 7.975, 23.44], [1.465, 7.976, 22.05], [2.928, 4.474, 23.44], [7.029, 2.728, 23.867], [6.713, 7.975, 22.052], [5.592, 2.727, 22.339], [7.031, 9.725, 23.866], [9.19, 1.121, 19.722], [0.089, 9.763, 20.232], [5.593, 9.725, 22.34], [8.095, 9.862, 19.805], [5.334, 0.924, 18.268], [0.343, 2.727, 22.336], [0.124, 2.701, 20.174], [8.18, 4.477, 23.439], [1.457, 0.976, 22.049], [1.413, 2.67, 18.473], [0.345, 6.227, 22.34], [8.044, 2.833, 19.946], [7.137, 6.412, 17.373], [4.188, 7.982, 21.858], [4.219, 2.726, 23.808], [3.365, 0.219, 15.801], [5.598, 8.042, 18.134], [9.643, 8.954, 16.159], [9.039, 2.352, 12.286], [1.847, 2.256, 16.218], [2.395, 4.465, 12.296], [0.082, 0.982, 18.252], [10.276, 5.695, 14.729], [7.447, 1.468, 15.845], [1.496, 9.586, 16.617], [0.74, 3.524, 13.869], [2.915, 8.67, 14.22], [8.581, 6.63, 15.982], [5.63, 9.187, 13.19], [4.735, 7.24, 13.837], [3.605, 5.072, 13.981], [4.214, 4.289, 16.084], [6.846, 10.105, 16.181], [0.495, 1.854, 14.836], [2.572, 4.366, 18.031], [1.369, 0.217, 14.079]]}, "structure_after_r2SCAN": {"cell_angstrom": [10.5, 10.5, 29.0], "elements": "O Si O Si O O O Si Si Si Si O O O O O O O Si O O O O O O O O Si Si O O O Si Si Si Si O O O O O Si O Si Si O O Si O O O Si Si Si O O Si O O O O O O O O O O Si Si O O Si O O O O Hf O Hf O Hf O O O O O O O Hf O O O O Hf O Hf Hf Hf Hf Hf O O O O O O O O Hf Hf O O O O O O O O Hf Hf O O Hf O Hf O O Hf O Hf O Hf O O Hf O Hf O Hf Hf O Hf O O Pm O Pm O O Pm O Pm Sn O O O O O Pm O Pm O Sn O O", "tags": "111000110111011110001100110111010010110011110001111000000001000001000001122112111111121221121221221122221211112111222112122222222112112122121122111111111111111111111", "positions_angstrom": [[8.276, 5.598, 12.015], [5.317, 0.231, 12.838], [6.644, 3.642, 11.841], [8.991, 2.382, 6.234], [5.299, 9.043, 7.133], [9.316, 6.219, 5.148], [4.281, 0.978, 13.812], [9.454, 1.484, 11.004], [4.609, 7.704, 7.716], [1.71, 2.279, 9.591], [7.467, 2.61, 12.83], [3.058, 1.894, 10.412], [9.418, 9.768, 7.495], [-0.016, 8.374, 14.103], [7.18, 5.182, 9.63], [3.249, 6.766, 11.563], [4.093, 5.185, 9.633], [3.86, 3.095, 8.021], [1.38, 1.75, 6.593], [6.755, 5.609, 5.14], [0.377, 5.948, 12.177], [4.658, 7.664, 9.341], [10.026, 8.776, 5.147], [5.055, 3.831, 5.881], [7.692, 3.183, 14.31], [8.268, 1.691, 9.96], [8.08, 2.36, 7.588], [4.397, 6.553, 10.504], [9.589, 6.291, 11.324], [9.269, 7.865, 11.488], [10.437, 7.407, 7.346], [5.693, 2.176, 9.482], [5.292, 5.45, 5.814], [2.692, 6.386, 6.165], [4.431, 1.122, 9.944], [8.342, 5.941, 8.774], [5.708, 6.176, 11.455], [9.658, 5.792, 9.754], [0.071, 2.704, 6.506], [8.96, 0.892, 5.529], [1.868, 3.919, 9.474], [1.263, 9.262, 13.603], [0.392, 2.026, 10.468], [10.317, 9.05, 11.148], [9.948, 10.167, 5.997], [8.339, 5.241, 7.333], [8.464, 3.611, 5.315], [7.165, 1.735, 8.821], [9.541, 10.441, 11.383], [1.199, 9.07, 11.952], [6.727, 1.169, 12.941], [4.161, 2.634, 6.499], [5.199, 0.071, 7.648], [8.218, 5.172, 5.714], [0.951, 0.298, 5.995], [2.693, 2.35, 5.827], [10.4, 7.28, 5.715], [2.547, 5.174, 7.258], [3.906, 0.121, 8.626], [0.063, 8.807, 9.559], [8.208, 7.57, 8.614], [5.4, 6.366, 7.181], [3.919, 6.022, 5.131], [6.625, 0.3, 8.356], [1.715, 1.569, 8.156], [4.933, 0.325, 11.217], [4.995, 1.237, 6.522], [9.597, 8.398, 8.345], [3.162, 4.442, 8.586], [3.12, 7.67, 7.059], [1.366, 6.71, 5.313], [6.93, 5.116, 11.247], [5.054, 2.876, 19.818], [1.497, 9.91, 23.519], [1.498, 6.412, 23.523], [-0.039, 8.174, 17.916], [3.676, 4.755, 19.388], [1.495, 2.909, 23.519], [6.406, 9.953, 17.994], [2.651, 6.668, 18.974], [3.764, 1.108, 19.396], [4.985, 6.35, 19.957], [2.566, 2.926, 19.611], [7.813, 6.516, 19.171], [-0.206, 4.554, 17.817], [3.902, 4.662, 21.51], [7.846, 8.44, 17.576], [9.151, 4.668, 21.508], [2.648, 8.161, 23.095], [5.152, 9.914, 19.855], [5.401, 6.303, 15.649], [9.155, 8.16, 21.51], [1.142, 6.366, 15.968], [2.644, 1.16, 23.092], [6.422, 1.163, 21.706], [0.983, 6.228, 17.9], [0.062, 9.91, 21.99], [5.312, 6.412, 21.994], [4.09, 8.08, 19.404], [8.971, 8.177, 19.366], [9.148, 1.166, 21.507], [1.177, 4.662, 21.705], [9.188, 9.914, 23.458], [9.186, 2.914, 23.459], [4.99, 4.681, 17.922], [9.19, 6.412, 23.465], [7.625, 1.509, 17.632], [2.369, 1.136, 17.904], [1.029, 10.034, 18.23], [8.873, 4.748, 19.306], [6.426, 4.663, 21.704], [9.175, 1.025, 15.134], [-0.198, 6.373, 19.787], [7.552, 4.626, 17.586], [3.898, 1.161, 21.509], [6.749, 6.411, 23.522], [3.939, 9.913, 23.467], [5.685, 2.823, 16.106], [6.277, 3.08, 18.167], [7.893, 1.162, 23.091], [2.704, 9.605, 19.239], [3.939, 6.409, 23.463], [7.898, 8.161, 23.093], [1.182, 8.161, 21.703], [2.644, 4.659, 23.093], [6.746, 2.914, 23.52], [6.429, 8.16, 21.705], [5.308, 2.913, 21.993], [6.748, 9.91, 23.52], [8.912, 1.313, 19.396], [-0.196, 9.935, 19.882], [5.31, 9.911, 21.994], [7.825, 10.046, 19.454], [5.03, 1.033, 17.853], [0.059, 2.912, 21.99], [-0.161, 2.924, 19.826], [7.896, 4.662, 23.093], [1.173, 1.161, 21.703], [1.164, 2.867, 18.154], [0.061, 6.413, 21.994], [7.766, 3.027, 19.637], [6.904, 6.554, 17.058], [3.904, 8.167, 21.512], [3.936, 2.911, 23.462], [2.998, 0.458, 15.608], [5.307, 8.218, 17.786], [9.253, 9.166, 15.871], [9.004, 2.361, 12.273], [1.67, 2.441, 15.881], [2.179, 4.623, 12.206], [-0.192, 1.196, 17.936], [10.107, 5.946, 14.538], [7.235, 1.63, 15.581], [1.081, 9.846, 16.265], [0.528, 3.757, 13.662], [2.71, 8.848, 14.195], [8.369, 6.794, 15.689], [5.566, 9.184, 13.136], [4.416, 7.37, 13.77], [3.441, 5.162, 13.806], [4.0, 4.43, 15.863], [6.856, 10.212, 15.896], [0.252, 2.038, 14.553], [2.367, 4.54, 17.684], [1.206, 0.428, 13.793]]}, "notes_on_the_results": {"known_limit": "Where our DFT code holds a lanthanide's 4f shell in the core, it uses pslibrary's PAW files with an added f projector. That projector was set by agreement with VASP, so a repeat in VASP isn't wholly independent. "}, "run_times": ["melt and quench of 2 cells with the learned potential PET-MAD, 64 runs (165 atoms): 2,199 to 6,314 s each on 4 vCPUs (AMD EPYC, Intel Xeon).", "r²SCAN relaxation in our DFT code, 126 runs (165 atoms): 157 to 1,215 s each on 16 vCPUs (AMD EPYC, Intel Xeon).", "HSE06 single point in our DFT code, 4 runs (165 atoms): 413 to 1,012 s each on 16 vCPUs (AMD EPYC, Intel Xeon)."]}